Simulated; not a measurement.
{"formula": "C10H20MoN2O2", "space_group": "P-1", "property": "orbital make-up of the electronic states", "method": {"name": "r²SCAN+rVV10, with Löwdin's projections of the states", "program": "our DFT code", "known_error": "In our tests on 61 crystals, our DFT code and VASP agreed within 0.05 eV on a centre and 1 point on a share nine times in ten, but another choice of orbitals often changes a share by 10 to 60% of itself, and typically moves a centre by 0.1 eV, or by 0.3 for an early metal's d and 0.7 for a metal's p."}, "notes": ["Our DFT code projects the states on free atoms' orbitals, made orthogonal by Löwdin's method, and our own script averages over energy, so counts and shares are approximate.", "A shell's centre is the mean energy of the middle 80% of its filled states, over all its element's atoms, and its marks are the means around their 10% and 90% points. Its count includes its share of the bonds, so a formally empty shell has one too.", "What a shell has below the lowest energy that is counted, as in the 2s bands of N, O and F, is left out, so its count can be short.", "Energies are from the valence-band top, and states are counted down to −12 eV. A shell may have gaps between its marks, so its centre is a mean and needn't be a level. Weight in a distant band can pull a mark far out, and the centre too.", "The shares of the highest filled and the lowest empty state are means over any states that are degenerate with them. Those within 0.3 eV can differ, since a flatter band nearby can outweigh that state.", "The rest of the states lies in shells that aren't named, such as most elements' outer s, or in no orbital, as between the atoms. Most metals' empty p shells aren't projected on, so their neighbours' counts and shares take in part of that weight.", "The remaining notes are on the crystal's structure and ground state.", "In a crystal of molecules, the gap in r²SCAN+rVV10 was typically 35 to 45% narrower than by G₀W₀ in our tests."], "values": {"filled_shells": {"N 2p": {"electrons_per_atom": 3.5, "centre_eV": -4.75, "lower_mark_eV": -9.2, "upper_mark_eV": -1.5}, "H 1s": {"electrons_per_atom": 0.6, "centre_eV": -6.41, "lower_mark_eV": -9.4, "upper_mark_eV": -4.5}, "Mo 4d": {"electrons_per_atom": 4.6, "centre_eV": -2.25, "lower_mark_eV": -6.4, "upper_mark_eV": -0.2}, "C 2p": {"electrons_per_atom": 2.8, "centre_eV": -6.55, "lower_mark_eV": -9.1, "upper_mark_eV": -4.4}, "O 2p": {"electrons_per_atom": 4.7, "centre_eV": -5.71, "lower_mark_eV": -9.5, "upper_mark_eV": -3.3}}, "shares_within_0.3_eV_of_the_valence_band_top_percent": {"Mo 4d": 73, "C 2p": 24, "H 1s": 3, "the rest": 1}, "shares_within_0.3_eV_of_the_conduction_band_bottom_percent": {"Mo 4d": 78, "N 2p": 12, "O 2p": 4, "C 2p": 1, "H 1s": 1, "the rest": 3}, "shares_of_the_highest_filled_state_percent": {"Mo 4d": 72, "C 2p": 24, "H 1s": 3, "the rest": 1}, "shares_of_the_lowest_empty_state_percent": {"Mo 4d": 77, "N 2p": 11, "O 2p": 4, "H 1s": 2, "C 2p": 2, "the rest": 3}}, "structure": {"cell": {"a": 8.101, "b": 8.866, "c": 9.364, "alpha": 68.63, "beta": 76.44, "gamma": 66.1}, "sites": [["N", "2i", 0.1643, 0.1976, 0.394], ["N", "2i", 0.2177, 0.0052, 0.6337], ["H", "2i", 0.0453, 0.5439, 0.374], ["H", "2i", 0.0865, 0.4908, 0.7291], ["H", "2i", 0.0669, 0.6192, 0.1704], ["H", "2i", 0.0736, 0.3092, 0.0974], ["H", "2i", 0.0757, 0.0691, 0.9028], ["H", "2i", 0.159, 0.7598, 0.9063], ["H", "2i", 0.2406, 0.1682, 0.8323], ["H", "2i", 0.2338, 0.413, 0.0147], ["H", "2i", 0.2771, 0.9792, 0.9938], ["H", "2i", 0.3069, 0.1854, 0.1068], ["H", "2i", 0.3003, 0.3552, 0.5287], ["H", "2i", 0.3257, 0.3479, 0.2669], ["H", "2i", 0.3527, 0.591, 0.2373], ["H", "2i", 0.3474, 0.6696, 0.7831], ["H", "2i", 0.3811, 0.6862, 0.9565], ["H", "2i", 0.4394, 0.153, 0.6386], ["H", "2i", 0.4519, 0.9158, 0.7458], ["H", "2i", 0.5074, 0.5409, 0.3683], ["H", "2i", 0.4838, 0.2176, 0.4387], ["H", "2i", 0.4904, 0.7158, 0.1933], ["Mo", "2i", 0.0253, 0.9117, 0.6072], ["C", "2i", 0.0468, 0.5136, 0.2704], ["C", "2i", 0.1947, 0.3411, 0.2639], ["C", "2i", 0.2036, 0.3097, 0.112], ["C", "2i", 0.2216, 0.0437, 0.8825], ["C", "2i", 0.2498, 0.1385, 0.5205], ["C", "2i", 0.268, 0.7692, 0.3648], ["C", "2i", 0.2989, 0.7507, 0.8594], ["C", "2i", 0.3079, 0.931, 0.7754], ["C", "2i", 0.3748, 0.2199, 0.5325], ["C", "2i", 0.415, 0.6461, 0.2877], ["O", "2i", 0.1793, 0.9175, 0.2802], ["O", "2i", 0.2349, 0.7236, 0.511]], "relaxed_in": "r²SCAN+rVV10", "starting_structure": "a measured one from the Crystallography Open Database"}, "ground_state": {"method": "r²SCAN+rVV10", "program": "our DFT code", "energy_above_hull_meV_per_atom": 113, "magnetic_order": "none"}, "notes_on_the_results": {"notes": ["The remaining notes are on the crystal's structure and ground state.", "Its volume ends 6% smaller than in the measured structure from which it began. The calculation leaves out thermal and zero-point expansion."]}, "run_times": {"this_property": ["Our DFT code, r²SCAN+rVV10 single point with density of states (70 atoms, 48 k-points, 392-point k-mesh for the density of states): 2.1 min on 16 vCPUs (AMD EPYC)."]}}